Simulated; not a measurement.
{"formula": "Cs2Ac2HfS6", "space_group": "C2/m", "property": "orbital make-up of the electronic states", "method": {"name": "r²SCAN+rVV10, with Löwdin's projections of the states", "program": "our DFT code", "known_error": "In our tests on 61 crystals, our DFT code and VASP agreed within 0.05 eV on a centre and 1 point on a share nine times in ten, but another choice of orbitals often changes a share by 10 to 60% of itself, and typically moves a centre by 0.1 eV, or by 0.3 for an early metal's d and 0.7 for a metal's p."}, "notes": ["Our DFT code projects the states on free atoms' orbitals, made orthogonal by Löwdin's method, and our own script averages over energy, so counts and shares are approximate.", "A shell's centre is the mean energy of the middle 80% of its filled states, over all its element's atoms, and its marks are the means around their 10% and 90% points. Its count includes its share of the bonds, so a formally empty shell has one too.", "Energies are from the valence-band top, and states are counted down to −12 eV, or −17 for Cs 5p, Ac 6d, Hf 5d and S 3p. A shell may have gaps between its marks, so its centre is a mean and needn't be a level. Weight in a distant band can pull a mark far out, and the centre too.", "The shares of the highest filled and the lowest empty state are means over any states that are degenerate with them. Those within 0.3 eV can differ, since a flatter band nearby can outweigh that state.", "The rest of the states lies in shells that aren't named, such as most elements' outer s, or in no orbital, as between the atoms. Most metals' empty p shells aren't projected on, so their neighbours' counts and shares take in part of that weight.", "The empty d shell of Cs isn't projected on, so the other atoms' shares take in part of that weight.", "The d shell of Ac is wide enough to take in part of the neighbours' states, so its weight in the filled states can be too high.", "The f shell of Ac is empty in the free atom, so its count is mixed in from other states, and its weight in the filled states depends much on the projection.", "These states are calculated without spin–orbit coupling, which would split Cs 5p and Hf 5d.", "The remaining notes are on the crystal's structure and ground state.", "The gap in r²SCAN+rVV10 is typically 20 to 30% too narrow, by our tests."], "structure": {"cell": {"a": 7.339, "b": 12.474, "c": 8.485, "beta": 106.99}, "sites": [["Cs", "4g", 0, 0.1724, 0], ["Ac", "4h", 0, 0.3344, 0.5], ["Hf", "2c", 0, 0, 0.5], ["S", "4i", 0.2266, 0, 0.318], ["S", "8j", 0.2092, 0.1477, 0.6818]], "relaxed_in": "r²SCAN+rVV10", "starting_structure": "a calculated one from the Alexandria database"}, "values": {"filled_shells": {"Cs 5p": {"electrons_per_atom": 6.0, "centre_eV": -7.65, "lower_mark_eV": -8.0, "upper_mark_eV": -7.4}, "Ac 6d": {"electrons_per_atom": 1.7, "centre_eV": null, "lower_mark_eV": null, "upper_mark_eV": -0.6}, "Ac 5f": {"electrons_per_atom": 0.5, "centre_eV": -2.28, "lower_mark_eV": -10.6, "upper_mark_eV": -0.2}, "Hf 5d": {"electrons_per_atom": 2.5, "centre_eV": null, "lower_mark_eV": null, "upper_mark_eV": -1.3}, "S 3p": {"electrons_per_atom": 4.8, "centre_eV": -1.23, "lower_mark_eV": -2.5, "upper_mark_eV": -0.2}}, "shares_within_0.3_eV_of_the_valence_band_top_percent": {"S 3p": 89, "Ac 5f": 4, "Ac 6d": 2, "the rest": 4}, "shares_within_0.3_eV_of_the_conduction_band_bottom_percent": {"Ac 6d": 42, "Hf 5d": 28, "S 3p": 11, "Ac 5f": 2, "the rest": 17}, "shares_of_the_highest_filled_state_percent": {"S 3p": 94, "Ac 5f": 1, "the rest": 5}, "shares_of_the_lowest_empty_state_percent": {"Ac 6d": 41, "Hf 5d": 27, "S 3p": 10, "Ac 5f": 1, "the rest": 21}}, "ground_state": {"method": "r²SCAN+rVV10", "program": "our DFT code", "energy_above_hull_meV_per_atom": 80, "magnetic_order": "none"}, "notes_on_the_results": {"notes": ["Part of Ac 6d lies far down, among the s bands, which pull its lower mark down to −11.2 eV, and can pull its centre too, which comes out at −3.34 eV, so neither is given as a value.", "Part of Hf 5d lies far down, among the s bands, which pull its lower mark down to −10.2 eV, and can pull its centre too, which comes out at −2.67 eV, so neither is given as a value.", "The highest energy at which Cs 5p holds most of the states is −7.37 eV, and the next band begins 4.20 eV above that."]}, "run_times": {"this_property": ["Our DFT code, r²SCAN+rVV10 single point with density of states (11 atoms, 48 k-points, 567-point k-mesh for the density of states): 1.8 min on 16 vCPUs (Intel Xeon)."]}}